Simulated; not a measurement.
{"step": "CH2NH* → CHNH* + H*", "face": "CoSi₂(111)", "about": "Part of a network of reactions for the thermal atomic layer deposition of CoSi2 on itself. The slab was cut from the crystal at rev-vdW-DF2's lattice (a = 5.349 Å), and is 10.7 Å thick, with its lowest 50% of atoms held and Si outermost. In rev-vdW-DF2 it had the lowest surface energy of 18 endings of 9 low-index faces that aren't polar, each in its smallest cell, at chemical potentials midway between those of the film's equilibria with its two neighbouring solids. In rev-vdW-DF2's tests of this slab with Cl, CO and an adatom, a finer k-mesh than the energies' moved an energy of adsorption by up to 0.02 eV (1.6%), a wider cell (where the site was the same) by 0.01 eV (1.2%), and more held layers by 0.09 eV (7.5%), where the percentages are of those energies' mean size.", "method": "Plane-wave PAW DFT in our DFT code. rev-vdW-DF2 made the structures and vibrations, from starts that learned potentials proposed, and r²SCAN+rVV10, optB88-vdW and RPBE are single points on those structures. optB88-vdW is close kin to rev-vdW-DF2, so their agreement shows little, and RPBE has no dispersion, so it binds large fragments too weakly. A star marks what is adsorbed. Each fragment is alone in its cell on a clean face, where a film that grows is crowded and rough. Energies are electronic, with no zero-point energy unless they say so. The slab is Co36Si72, with its lowest 54 atoms held, in a cell of 1.12 nm² by 27.5 Å, with a dipole correction. Its k-mesh is 2×2 shifted for structures and 3×3 shifted for energies, which are extrapolated from a Gaussian smearing of 0.2 eV. Each energy had a search for lower electronic states. rev-vdW-DF2's also tested for a magnet, and the other methods have spin only where it found one. Wavenumbers are with the slab held still, so by the reduced mass the stretch of a bond to one of its atoms is too low, by up to about half where that atom is much the lighter. Reactants and products are each at their lowest found, and apart, from runs that aren't among those timed here. Free molecules and solids were relaxed in rev-vdW-DF2 too, in cells and meshes of their own, and each method has one cutoff for them and the slab. Atoms count as bonded within 1.22 times the sum of their covalent radii plus 0.1 Å, and hollows of different stacking aren't told apart.", "search": "The learned potential PET-MAD began 18 scans and 40 guesses with the bonds half made, and refined the lowest, which it also tried at 24 other places. Another learned potential climbed from 32 copies of the lowest tops. DFT tried 3 of the lowest paths, and a lower one may exist. Moves between sites and conformers are taken to be faster than the step. One calculator jumped between all these structures, which is the likely cause of any warning on its trajectory's energy.", "known_errors": ["Against 15 barriers of small molecules on Ru, Rh, Ir and NiAl, derived from measurements (three are those of functionals that match molecular beams, one of them RPBE), the mean absolute error was 0.41 eV (46% of the mean size) in rev-vdW-DF2, 0.50 (55%) in r²SCAN+rVV10, 0.35 (39%) in optB88-vdW and 0.16 (18%) in RPBE. On average rev-vdW-DF2 put the 7 from the gas 0.56 eV (77%) too low, the 5 splittings on the surface 0.29 eV (31%) too low and the 3 recombinations 0.28 eV (22%) too high. In rev-vdW-DF2, 29 differences between them of over 0.2 eV (0.87 on average) were 58% off, and 86% had the right sign. So rev-vdW-DF2 missed our pass mark (0.2 eV and 25%, with differences under 50% off and 85% right in sign). RPBE met it. Trends between faces are barely tested. No measured case had a halogen, a precursor or a large ligand, or was on Mo or a silicide.", "A random 162 steps were searched again on PET-MAD alone, about three times as hard and from another seed. In rev-vdW-DF2 its top was over 0.1 eV lower (about 14% of a typical barrier) in 24, and that much higher in 11. Only 10 of the lower ones were converged saddles that lead to the products, and those were at most 0.5 eV lower.", "As a test of the program alone, VASP made r²SCAN+rVV10 single points on the same structures for 1099 steps of smaller fragments without spin. Its barriers differed from our DFT code's by a mean 0.004 eV (0.6% of their mean size), and by at most 0.03."], "outcome": "The top is a saddle that was converged on DFT's forces, with a negative curvature along its mode. DFT relaxations from its two sides gave the structures before and after it. Those could stop at 0.05 eV/Å, so either may be a shelf and no true minimum.", "top_above_the_reactants_eV": {"rev-vdW-DF2": 0.97, "r²SCAN+rVV10": 0.94, "optB88-vdW": 1.03, "RPBE": 0.96, "range": "0.09 eV, 9% of their mean size (0.09 eV without RPBE)"}, "top_above_the_free_molecule_eV": {"rev-vdW-DF2": -0.66, "r²SCAN+rVV10": -0.96, "optB88-vdW": -0.55, "RPBE": 0.07, "range": "1.03 eV, 184% of their mean size (0.41 eV without RPBE)", "signs": "differ, but only by RPBE's"}, "reaction_energy_eV": {"rev-vdW-DF2": 0.1, "r²SCAN+rVV10": -0.05, "optB88-vdW": 0.18, "RPBE": 0.15, "range": "0.23 eV, 192% of their mean size (0.23 eV without RPBE)", "signs": "differ"}, "rates": {"about": "By transition-state theory, at kT/h over the highest in free energy of the top and the two sides, with no tunnelling, diffusion or count of equivalent paths. Where two fragments meet, a constant is per site, and is to be multiplied by both coverages. The adsorbate's atoms vibrate harmonically on a rigid slab, with imaginary modes and those under 50 cm⁻¹ raised to that, which understates the entropy of what is loosely bound.", "°C": [200, 300, 400], "forward": {"rev-vdW-DF2_zero_point_change_to_the_top_eV": -0.16, "rev-vdW-DF2_prefactor_over_the_top_at_300_°C_per_s": "1.3e+13", "log10_rate_constant_per_s": {"rev-vdW-DF2": [4.5, 6.0, 7.2], "r²SCAN+rVV10": [4.7, 6.2, 7.3], "optB88-vdW": [3.7, 5.4, 6.6], "RPBE": [4.5, 6.1, 7.2], "range": [1.0, 0.8, 0.7], "range_without_RPBE": [1.0, 0.8, 0.7]}}, "backward": {"rev-vdW-DF2_zero_point_change_to_the_top_eV": -0.04, "rev-vdW-DF2_prefactor_over_the_top_at_300_°C_per_s": "1.8e+13", "log10_rate_constant_per_s": {"rev-vdW-DF2": [4.4, 6.0, 7.1], "r²SCAN+rVV10": [3.0, 4.8, 6.2], "optB88-vdW": [4.5, 6.1, 7.2], "RPBE": [5.0, 6.5, 7.6], "range": [2.0, 1.7, 1.4], "range_without_RPBE": [1.5, 1.3, 1.0]}}, "from_the_gas": {"about": "Of an ideal gas that is trapped at every collision, and then either leaves or takes this step, on 15 sites a nm².", "collisions_per_site_and_s_at_10_Pa": [15000.0, 14000.0, 13000.0], "log10_chance_per_collision": {"rev-vdW-DF2": [0.0, 0.0, -0.1], "r²SCAN+rVV10": [0.0, 0.0, 0.0], "optB88-vdW": [0.0, -0.1, -0.3], "RPBE": [-4.8, -4.7, -4.6], "range": [4.8, 4.7, 4.6], "range_without_RPBE": [0.0, 0.1, 0.3]}}}, "in_rev-vdW-DF2": {"apart": {"CH2NH*": "C to 1 Si; N to 1 Co and 1 Si", "CHNH*": "C to 1 Co and 1 Si; N to 1 Co and 1 Si", "H*": "H to 1 Co and 1 Si"}, "along_the_path": {"before": {"eV_against_the_top_on_the_structures_mesh": -0.33, "parting_C1–H3_Å": 1.11, "bonded": "C to 1 Co; N to 1 Si"}, "top": {"eV_against_the_top_on_the_structures_mesh": 0.0, "parting_C1–H3_Å": 1.5, "bonded": "C to 1 Co and 1 Si; H to 1 Si; N to 1 Si"}, "after": {"eV_against_the_top_on_the_structures_mesh": -0.55, "parting_C1–H3_Å": 2.65, "bonded": "C to 1 Co; H to 1 Si; N to 1 Si"}}, "at_the_top": {"bonds_to_the_slab_Å": {"C1–Co(s)": [1.98], "C1–Si(s)": [2.39], "H3–Si(s)": [1.64], "N4–Si(s)": [1.79]}, "own_bonds_Å": {"C1–H2": 1.1, "C1–N4": 1.37, "N4–H5": 1.02}, "bader_charge_e": -1.14, "bader_charges_e": {"C1": 0.21, "H2": 0.05, "H3": -0.36, "N4": -1.42, "H5": 0.38}, "work_function_eV": {"clean": 5.15, "with_it": 4.5}, "d_band_centre_of_the_bonded_atoms_when_clean_eV": -1.26, "largest_move_of_a_slab_atom_Å": 0.11, "wavenumbers_cm-1": "865i 159 249 332 464 484 603 775 1058 1135 1218 1298 1590 2936 3388", "structure_Å": "C1 0.00 0.00 1.31; H2 -0.41 0.68 2.08; H3 -1.18 -0.90 1.53; N4 1.16 -0.66 1.61; H5 1.45 -0.85 2.58; Co(s) 0.05 0.32 -0.64; Si(s) -1.81 -0.88 0.03; Si(s) 2.00 -0.87 0.04"}}, "notes": ["No barrier was sought between the gas and its adsorbed state."], "run_times": ["a search for a fragment's poses with the learned potential PET-MAD (113 atoms): 260 s on 16 vCPUs (AMD EPYC).", "a search for a step's saddles with the learned potential PET-MAD (113 atoms): 1,438 s on 16 vCPUs (AMD EPYC).", "rev-vdW-DF2 search for a saddle and its ends in our DFT code, with the learned potential PET-MAD choosing the steps, 2 runs (113 atoms): 654 to 1,029 s each on 16 vCPUs (AMD EPYC).", "rev-vdW-DF2 relaxation of a slab in our DFT code (108 atoms): 32 s on 16 vCPUs (AMD EPYC).", "rev-vdW-DF2 single point on a slab in our DFT code, with a search for lower electronic states, 3 runs (108 to 113 atoms): 19 to 521 s each on 16 vCPUs (AMD EPYC).", "r²SCAN+rVV10 single point on a slab in our DFT code, with a search for lower electronic states, 2 runs (108 to 113 atoms): 115 to 339 s each on 16 vCPUs (AMD EPYC).", "optB88-vdW single point on a slab in our DFT code, with a search for lower electronic states, 2 runs (108 to 113 atoms): 45 to 90 s each on 16 vCPUs (AMD EPYC).", "RPBE single point on a slab in our DFT code, with a search for lower electronic states, 2 runs (108 to 113 atoms): 34 to 58 s each on 16 vCPUs (AMD EPYC).", "searches for saddles and their ends with a learned potential, and not DFT (113 atoms): 22 s on one shared H100.", "rev-vdW-DF2 force constants of an adsorbate by finite differences in our DFT code (113 atoms): 599 s on 16 vCPUs (AMD EPYC)."]}